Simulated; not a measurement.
{"formula": "In2BP3O12", "space_group": "P6_3/m", "property": "relaxed structure and ground state", "method": {"name": "r²SCANh", "program": "dft", "in_general": "The crystal is relaxed with density functional theory in a plane-wave PAW code, using r²SCANh, a hybrid of r²SCAN with a tenth of exact exchange, with spin. DFT starts from a learned potential's guess (PET-MAD or PET-OMat) where that lies near the starting structure, and from the starting structure too where the guess goes far. A few collinear magnetic orders are tried wherever a moment survives, and the relaxation keeps the starting symmetry unless such an order lowers it. All this is at 0 K, for perfectly ordered crystals, without zero-point energy, spin–orbit coupling, a Hubbard U or long-range dispersion forces. Here r²SCAN relaxes each crystal first and searches its magnetic orders. r²SCANh then relaxes it again on a coarser k-mesh, and its energy is corrected to the usual mesh by the change that r²SCAN shows between the two. That leaves an error of about 2 meV per atom in an insulator, and up to 20 in a metal. Where both functionals give a crystal no moments and a gap of over 0.15 eV, and r²SCAN shows that the coarser mesh displaces its structure, that is corrected in the same way."}, "values": {"volume_Å3_per_atom": 12.57, "density_g_per_cm3": 3.85, "formation_energy_eV_per_atom": -2.345, "band_gap_eV": 5.89, "least_direct_gap_eV": 5.89, "magnetic_order": "none"}, "structure": {"cell": {"a": 8.196, "c": 7.782}, "sites": [["In", "4f", "1/3", "2/3", 0.0448], ["B", "2a", 0, 0, 0.25], ["P", "6h", 0.3502, 0.0414, 0.25], ["O", "6h", 0.06, 0.1873, 0.25], ["O", "6h", 0.1252, 0.5126, 0.25], ["O", "12i", 0.1538, 0.7336, 0.5869]], "relaxed_in": "r²SCANh", "starting_structure": "a measured one from the Crystallography Open Database", "before_relaxation": {"space_group": "P6_3/m", "cell": {"a": 8.17, "c": 7.737}, "sites": [["In", "4f", "1/3", "2/3", 0.0442], ["B", "2a", 0, 0, 0.25], ["P", "6h", 0.3506, 0.0417, 0.25], ["O", "6h", 0.0611, 0.188, 0.25], ["O", "6h", 0.1251, 0.5137, 0.25], ["O", "12i", 0.1539, 0.7338, 0.5866]]}}, "measured": ["Measured at an unlisted temperature: a = 8.170 Å and c = 7.737 Å (Zhang et al., Journal of Solid State Chemistry, 2010; COD 1563587). The relaxed volume is 1.2% larger. In the measured cell, the relaxed fractional coordinates put every atom within 0.01 Å of its measured place."], "notes_on_the_results": {"notes": ["Relaxed In₂BP₃O₁₂: space group P6_3/m, 36 atoms in the primitive cell, 12.57 Å³ per atom, 3.85 g/cm³", "Neighbours: In has 6 O (3 at 2.08 and 3 at 2.21 Å) [InO₆ octahedron, angles 74 to 98°]. B has 3 O at 1.36 Å. P has 4 O (2 at 1.50, 1 at 1.54 and 1 at 1.58 Å). O1 has 1 B at 1.36 Å and 1 P at 1.58 Å (B–O–P 135°). O2 has 1 P at 1.54 Å and 2 In at 2.21 Å. O3 has 1 P at 1.50 Å and 1 In at 2.08 Å (P–O–In 142°). The shortest In–In distance is 3.19 Å.", "Formation energy: −2.345 eV per atom, from tetragonal In (space group I4/mmm), α-rhombohedral B (space group R-3m), black P (space group Cmce; measured enthalpies usually start from red P or else from white P, which lies higher) and O₂ molecules.", "Magnetism: no moments.", "r²SCAN had relaxed the crystal to 12.63 Å³ per atom.", "Band gap (r²SCANh): 5.89 eV, direct, at Γ. On this structure r²SCAN's gap is 4.95 eV, and direct."]}, "run_times": {"this_calculation": ["The learned potential PET-MAD, first guess at the structure, which DFT may not use (36 atoms): 11 s on 4 vCPUs (AMD EPYC).", "r²SCAN single point, 2 runs (36 atoms): 5 s (2×2×2 k-mesh) and 20 s (3×3×3 k-mesh, spin-polarised) on 4 vCPUs (AMD EPYC).", "r²SCAN single point, 2 runs (36 atoms, 5×5×5 k-mesh): 8 to 10 s each on 16 vCPUs (AMD EPYC).", "r²SCAN relaxation (36 atoms, 3×3×3 k-mesh, 6 steps): 10 s on 16 vCPUs (AMD EPYC).", "r²SCANh relaxation (36 atoms, 2×2×2 k-mesh, 5 steps): 36 s on 16 vCPUs (AMD EPYC).", "r²SCAN single point with band energies (36 atoms, 3×3×3 k-mesh, bands at 48 k-points): 10 s on 16 vCPUs (AMD EPYC).", "r²SCAN single point with band energies (36 atoms, 3×3×3 k-mesh, bands at 3 k-points): 7 s on 4 vCPUs (AMD EPYC).", "r²SCANh single point (36 atoms, 3×3×3 k-mesh): 25 s on 16 vCPUs (AMD EPYC).", "Together these used 29 vCPU-minutes."]}}